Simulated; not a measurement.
{"formula": "Ni6SbTe2", "space_group": "I4mm", "property": "relaxed structure and formation energy", "method": {"name": "r²SCAN", "program": "dft", "known_error": "On compounds other than oxides and halides in our tests, it missed measured formation enthalpies by 0.06 eV per atom and volumes by 1.6% on average. Its competing phases and elements may have used any of our builds. Put on one zero, their energies agreed within 0.13 meV per atom in nine of ten, but about one magnetic run in fifty ended in another state."}, "notes": ["A learned potential took the relaxation's first steps, and DFT finished it. No distortion of lower symmetry was looked for, except any that an order of spins or orbitals brings, so the crystal may be unstable against one.", "The values with spin–orbit coupling rest on a further run, with no atom moved. All the others leave it out.", "The hull is built from a list of measured and predicted phases of these elements, in the same method. Most of those were relaxed by a learned potential and then loosely by DFT, which in a few left the potential's cell as it was.", "In our tests the cohesive energies of 22 transition metals missed by 0.4 eV per atom on average, and a compound carries its elements' errors in proportion.", "The states at the Fermi level are averaged over about 0.1 eV.", "A label such as Ni1 counts that element's sites, in the structure's order.", "The formation energy is relative to ferromagnetic fcc Ni, rhombohedral Sb and trigonal Te.", "Our list of phases has no other structure of this formula, so none was compared.", "The relaxed crystal is itself among the listed phases, one from the Materials Project."], "structure": {"cell": {"a": 3.795, "c": 18.933}, "sites": [["Ni", "2a", 0, 0, 0], ["Ni", "2a", 0, 0, 0.3085], ["Ni", "4b", 0, 0.5, 0.0922], ["Ni", "4b", 0, 0.5, 0.4063], ["Sb", "2a", 0, 0, 0.4986], ["Te", "2a", 0, 0, 0.1762], ["Te", "2a", 0, 0, 0.8164]], "relaxed_in": "r²SCAN", "before_relaxation": {"source": "a calculated one from the Materials Project", "space_group": "I4mm", "cell": {"a": 3.808, "c": 19.242}, "sites": [["Ni", "2a", 0, 0, 0], ["Ni", "2a", 0, 0, 0.3087], ["Ni", "4b", 0, 0.5, 0.0935], ["Ni", "4b", 0, 0.5, 0.4061], ["Sb", "2a", 0, 0, 0.4992], ["Te", "2a", 0, 0, 0.1782], ["Te", "2a", 0, 0, 0.8151]]}}, "values": {"formation_energy_eV_per_atom": -0.132, "energy_above_hull_meV_per_atom": 36, "cohesive_energy_eV_per_atom": 4.02, "band_gap_eV": 0.0, "states_at_fermi_level_per_eV_per_atom": 0.62, "unenhanced_sommerfeld_coefficient_mJ_per_K2_per_mol_of_atoms": 1.47, "density_g_per_cm3": 8.88, "volume_Å3_per_atom": 15.15, "magnetic_order": "none", "list_of_orders": [{"order": "parallel spins", "energy_meV_per_magnetic_atom": -0.6}, {"order": "no moments", "energy_meV_per_magnetic_atom": 0}], "formation_energy_with_spin_orbit_eV_per_atom": -0.125, "band_gap_with_spin_orbit_eV": 0.0, "states_at_fermi_level_with_spin_orbit_per_eV_per_atom": 0.63, "dimensions_of_bonding": 3, "is_polar": true, "nearest_neighbours_Å": {"Ni–Te": 2.48, "Ni–Ni": 2.58, "Ni–Sb": 2.58}, "neighbours": {"Ni1": "8 Ni (4 at 2.58 and 4 at 2.60 Å) and 4 Sb at 2.68 Å [cuboctahedron]", "Ni2": "5 Te (1 at 2.51 and 4 at 2.69 Å) and 4 Ni at 2.65 Å", "Ni3": "2 Te at 2.48 Å, 6 Ni (2 at 2.58 and 4 at 2.68 Å) and 2 Sb at 2.60 Å", "Ni4": "2 Te at 2.55 Å, 2 Sb at 2.58 Å and 8 Ni (2 at 2.60, 2 at 2.65 and 4 at 2.68 Å)", "Sb": "12 Ni (4 at 2.58, 4 at 2.60 and 4 at 2.68 Å) [cuboctahedron]", "Te1": "5 Ni (4 at 2.48 and 1 at 2.51 Å)", "Te2": "8 Ni (4 at 2.55 and 4 at 2.69 Å)"}, "shortest_distances_of_other_pairs_Å": {"Sb–Sb": 3.8}, "lowest_mixture_of_other_formulas": [{"formula": "Ni5SbTe2", "space_group": "I4/mmm", "share_of_atoms": 0.889, "formation_energy_eV_per_atom": -0.189, "structure_is_from": "Alexandria"}, {"formula": "Ni", "share_of_atoms": 0.111}], "energy_above_that_mixture_meV_per_atom": 36}, "notes_on_the_results": {"notes": ["Through its 5 Te, Ni2 shares edges with 8 Ni, and corners with 16 Ni (Ni–Te–Ni 124 to 174°). Through its 2 Te, Ni3 shares corners with 8 Ni (Ni–Te–Ni 66 to 130°). Through its 2 Te, Ni4 shares edges with 2 Ni, and corners with 10 Ni (Ni–Te–Ni 64 to 124°). That count leaves out Sb.", "This is the lowest state found from seven collinear starts. The list's distances and energies, per magnetic atom, are from rougher runs with fewer k-points, on the structure relaxed from parallel spins. With the two compared states relaxed and with the full k-points, the lowest of them loses its moments. The atoms that count as magnetic here are half of the Ni."]}, "run_times": {"relaxation_and_ground_state": ["r²SCAN single point, 14 runs: from 12 s (9 atoms, 243 k-points, light settings) to 85 s (18 atoms, 128 k-points, spin-polarised, light settings) on 4 vCPUs (AMD EPYC), summing to 9.2 min.", "r²SCAN single point, 2 runs (18 atoms, spin-polarised, light settings): 25 s (128 k-points) and 40 s (196 k-points) on 16 vCPUs (AMD EPYC).", "r²SCAN relaxation (9 atoms, 288 k-points, 5 steps): 31 s on 4 vCPUs (AMD EPYC).", "r²SCAN relaxation (9 atoms, 675 k-points, 4 steps): 14 s on 16 vCPUs (AMD EPYC).", "r²SCAN single point with band energies (9 atoms, 512 k-points, bands at 157 k-points): 14 s on 16 vCPUs (AMD EPYC).", "r²SCAN single point with density of states (9 atoms, 144 k-points, 1,152-point k-mesh for the density of states): 26 s on 4 vCPUs (AMD EPYC).", "r²SCAN+SOC single point with density of states (9 atoms, 144 k-points, 1,152-point k-mesh for the density of states): 42 s on 16 vCPUs (AMD EPYC).", "Together these used 77 vCPU-minutes."]}}